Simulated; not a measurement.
{"material": "amorphous Ta₀.₈Zr₀.₂O₂.₄ on SiGe₃", "family": "amorphous insulators on silicon, germanium and other cubic channels", "design": {"channel": "SiGe3", "host": "Ta", "guest": "Zr", "share": 0.2, "nitrogen": 0}, "what": "one periodic stack of amorphous Ta₀.₈Zr₀.₂O₂.₄ and SiGe₃(001), with two interfaces", "formula": "Ta28Zr7Ge64O100Si24", "method": "A stack is periodic, with two abrupt interfaces on SiGe₃(001), and has no native oxide, interlayer, hydrogen or fixed charge. The insulator has just enough extra anions to take the electrons of the faces' cut bonds. The channel is an unstrained, ordered cell of eight atoms, and not a random alloy. The insulator was melted and quenched between the faces by the learned potential PET-MAD, with every mass set to 25 u, under restraints that keep the channel whole, its back bonds free of anions, the anions apart and the film unpolarised. Then r²SCAN relaxed it for up to about eight steps at one k-point, with the channel's inner planes held, and lined up the two sides by the potentials at their atoms. The insulator's edges are medians over 6 cells of the glass alone, which PET-MAD quenched and r²SCAN relaxed. They are from PBE0 with 1/ε∞ of exact exchange, in one snapshot of PET-MAD's zero-point and 300 K vibrations. The channel's edges are HSE06's at r²SCAN's lattice, with the valence edge raised as spin–orbit coupling raises r²SCAN's. The code is our DFT code, but for the channel's lattice and spin–orbit shift and the glass's ε∞, which are VASP's.", "check_against_measurements": {"summary": "This method failed its check, against internal photoemission from one group on 12 channels and photoemission from seven groups on silicon. Between channels, a change in the insulator's conduction edge over the channel's valence edge was 0.68 eV off (root mean square), where 0.5 was allowed and predicting no change gives 0.70. A change of insulator was 0.69 eV off for electrons, against 0.64, and 0.87 for holes, against 0.92. Without silica, both were about twice as far off as predicting no change. Against internal photoemission, the conduction edges of insulators other than silica lay 0.5 eV too low on silicon, on average, and 0.5 eV too high on germanium. Barriers for holes were 0.7 eV too high on average, and Al₂O₃'s and HfO₂'s on silicon 0.9 to 2.3 eV too high. Nine of the alloy channels weren't compared, SiGe among them. The channel's gap, which the barrier for electrons subtracts, is unchecked, as are the density, the permittivity and the bonds.", "properties": {}}, "caveats": ["The potential feels no long-range field, and it sets where the ions near the interface end up, and so the interface's dipole. Melting eight pairs again in r²SCAN moved their mean barriers by up to 0.7 eV, and the standard errors leave that out.", "A stack has a gap if r²SCAN gives it over 0.3 eV at its one k-point. The others are averaged in, and the mean is unsound if they are the majority.", "By our own rule, a cell is partly crystallised if its cations' strongest Bragg peak is over half a perfect crystal's. Glassy ones have 0.15 to 0.4 of it, and some lie between.", "The hybrid's gaps of these glasses can miss those of real films by about 2 eV either way. Silica's is 9.9 eV against a measured 8.9 (Afanas'ev and Stesmans, 2000)."], "this_stack": {"electron_barrier_ev": 1.785, "hole_barrier_ev": 2.96, "r2scan_gap_at_one_k_point_ev": 0.78}, "mean_of_all_stacks": {"electron_barrier_ev": 1.253, "hole_barrier_ev": 3.492, "percent_with_a_gap": 80.0}, "partly_crystallised": false, "strongest_bragg_peak_of_the_cations": 0.248, "mean_atom_of_the_channel_faces": {"bonds_to_insulator_anions": 2.062, "bonds_to_insulator_cations": 0.0, "bonds_along_the_face": 0.0, "share_with_under_four_bonds": 0.062}, "largest_force_left_ev_angstrom": 0.065, "quench_ps": 13.8, "structure_from_learned_potential": {"lattice_angstrom": [[11.229, 0.0, 0.0], [0.0, 11.229, 0.0], [0.0, 0.0, 31.906]], "sites_fractional": [["Ge", 0.0151, 0.0256, 0.441], ["Ge", 0.2877, 0.2739, 0.4371], ["Ge", 0.9875, 0.4795, 0.4308], ["Ge", 0.2678, 0.7661, 0.4456], ["Ge", 0.4825, 0.97, 0.4366], ["Ge", 0.7772, 0.2795, 0.4353], ["Ge", 0.5268, 0.5079, 0.4422], ["Ge", 0.7345, 0.7382, 0.4346], ["Ge", 0.3751, 0.1172, 0.395], ["Ge", 0.3747, 0.6188, 0.4007], ["Ge", 0.875, 0.124, 0.3942], ["Ge", 0.8735, 0.622, 0.3917], ["Si", 0.1365, 0.3718, 0.3934], ["Si", 0.1319, 0.8813, 0.3996], ["Si", 0.6318, 0.3835, 0.3935], ["Si", 0.6262, 0.876, 0.3916], ["Si", 0.2475, 0.9979, 0.3525], ["Si", 0.2518, 0.5024, 0.3529], ["Si", 0.7496, 0.0013, 0.3517], ["Si", 0.7494, 0.5, 0.3495], ["Ge", 0.0046, 0.2501, 0.3519], ["Ge", 0.0058, 0.7573, 0.3543], ["Ge", 0.5037, 0.2504, 0.3536], ["Ge", 0.4966, 0.7456, 0.3531], ["Ge", 0.1264, 0.1236, 0.308], ["Ge", 0.3736, 0.3764, 0.308], ["Ge", 0.1264, 0.6236, 0.308], ["Ge", 0.3736, 0.8764, 0.308], ["Ge", 0.6264, 0.1236, 0.308], ["Ge", 0.8736, 0.3764, 0.308], ["Ge", 0.6264, 0.6236, 0.308], ["Ge", 0.8736, 0.8764, 0.308], ["Ge", 0.0014, 0.9986, 0.263], ["Ge", 0.2486, 0.2514, 0.263], ["Ge", 0.0014, 0.4986, 0.263], ["Ge", 0.2486, 0.7514, 0.263], ["Ge", 0.5014, 0.9986, 0.263], ["Ge", 0.7486, 0.2514, 0.263], ["Ge", 0.5014, 0.4986, 0.263], ["Ge", 0.7486, 0.7514, 0.263], ["Ge", 0.3736, 0.1236, 0.219], ["Ge", 0.3736, 0.6236, 0.219], ["Ge", 0.8736, 0.1236, 0.219], ["Ge", 0.8736, 0.6236, 0.219], ["Si", 0.1264, 0.3764, 0.219], ["Si", 0.1264, 0.8764, 0.219], ["Si", 0.6264, 0.3764, 0.219], ["Si", 0.6264, 0.8764, 0.219], ["Si", 0.2486, 0.9986, 0.176], ["Si", 0.2486, 0.4986, 0.176], ["Si", 0.7486, 0.9986, 0.176], ["Si", 0.7486, 0.4986, 0.176], ["Ge", 0.0014, 0.2514, 0.176], ["Ge", 0.0014, 0.7514, 0.176], ["Ge", 0.5014, 0.2514, 0.176], ["Ge", 0.5014, 0.7514, 0.176], ["Ge", 0.1264, 0.1236, 0.132], ["Ge", 0.3736, 0.3764, 0.132], ["Ge", 0.1264, 0.6236, 0.132], ["Ge", 0.3736, 0.8764, 0.132], ["Ge", 0.6264, 0.1236, 0.132], ["Ge", 0.8736, 0.3764, 0.132], ["Ge", 0.6264, 0.6236, 0.132], ["Ge", 0.8736, 0.8764, 0.132], ["Ge", 0.9975, 0.0021, 0.0869], ["Ge", 0.2443, 0.2582, 0.0878], ["Ge", 0.9961, 0.5033, 0.0874], ["Ge", 0.2494, 0.7541, 0.0854], ["Ge", 0.5032, 0.9926, 0.087], ["Ge", 0.7501, 0.2549, 0.0866], ["Ge", 0.5033, 0.4996, 0.0853], ["Ge", 0.7422, 0.7609, 0.0862], ["Ge", 0.3767, 0.1266, 0.0495], ["Ge", 0.3806, 0.6312, 0.0416], ["Ge", 0.8708, 0.1272, 0.0426], ["Ge", 0.871, 0.6338, 0.046], ["Si", 0.1204, 0.3852, 0.0433], ["Si", 0.1279, 0.8886, 0.0437], ["Si", 0.6409, 0.3849, 0.0411], ["Si", 0.6194, 0.8772, 0.0373], ["Si", 0.2305, 0.0407, 0.0066], ["Si", 0.2657, 0.4857, 0.0042], ["Si", 0.7269, 0.0281, 0.0002], ["Si", 0.7408, 0.5351, 0.9986], ["Ge", 0.0137, 0.2431, 0.9984], ["Ge", 0.0154, 0.7446, 0.0034], ["Ge", 0.52, 0.2342, 0.0071], ["Ge", 0.5189, 0.7266, 0.984], ["O", 0.2745, 0.4444, 0.8334], ["O", 0.687, 0.1701, 0.5752], ["O", 0.4956, 0.2103, 0.5285], ["O", 0.3376, 0.1401, 0.6421], ["Ta", 0.2358, 0.953, 0.9108], ["O", 0.2923, 0.4924, 0.5041], ["O", 0.4154, 0.513, 0.7578], ["O", 0.2421, 0.0718, 0.8707], ["O", 0.7433, 0.5687, 0.8812], ["O", 0.9356, 0.7829, 0.9557], ["Ta", 0.3652, 0.3594, 0.9318], ["O", 0.0302, 0.4121, 0.8569], ["O", 0.4157, 0.4557, 0.6804], ["O", 0.7254, 0.2217, 0.4837], ["Ta", 0.3703, 0.877, 0.7533], ["O", 0.4196, 0.3564, 0.4465], ["Ta", 0.4886, 0.3686, 0.7274], ["O", 0.5957, 0.0557, 0.6548], ["Ta", 0.2279, 0.6616, 0.9297], ["O", 0.5499, 0.4725, 0.4953], ["O", 0.6373, 0.1326, 0.9827], ["O", 0.758, 0.1566, 0.786], ["Ta", 0.1516, 0.053, 0.8186], ["O", 0.4231, 0.2561, 0.8793], ["O", 0.5542, 0.9917, 0.9149], ["Ta", 0.0223, 0.9048, 0.6257], ["O", 0.8365, 0.9278, 0.7976], ["Ta", 0.0575, 0.2818, 0.8904], ["O", 0.6691, 0.3214, 0.9094], ["O", 0.0575, 0.5724, 0.4668], ["O", 0.2479, 0.4916, 0.9507], ["O", 0.133, 0.1741, 0.6951], ["Ta", 0.731, 0.0336, 0.8289], ["O", 0.2814, 0.9642, 0.7955], ["O", 0.8882, 0.3768, 0.4553], ["O", 0.0782, 0.0968, 0.7642], ["O", 0.9453, 0.9539, 0.4835], ["O", 0.9673, 0.7417, 0.6354], ["O", 0.8242, 0.0435, 0.8782], ["O", 0.3178, 0.7497, 0.7141], ["O", 0.0757, 0.3964, 0.5205], ["Ta", 0.3354, 0.4915, 0.6241], ["O", 0.7773, 0.2807, 0.6509], ["O", 0.4224, 0.4224, 0.5817], ["O", 0.1546, 0.8083, 0.9176], ["Zr", 0.4011, 0.6036, 0.818], ["O", 0.9642, 0.9894, 0.679], ["O", 0.1936, 0.2128, 0.5685], ["O", 0.504, 0.4503, 0.8341], ["O", 0.3963, 0.905, 0.6494], ["Ta", 0.4404, 0.057, 0.6784], ["O", 0.2962, 0.9942, 0.9635], ["Ta", 0.7827, 0.3256, 0.7804], ["O", 0.9547, 0.2965, 0.7799], ["O", 0.2301, 0.3626, 0.6385], ["O", 0.4957, 0.9614, 0.7313], ["O", 0.1308, 0.0361, 0.6225], ["Ta", 0.905, 0.9954, 0.5405], ["O", 0.4363, 0.7627, 0.7881], ["O", 0.0348, 0.1591, 0.854], ["O", 0.9838, 0.4874, 0.6163], ["O", 0.2685, 0.2554, 0.4928], ["O", 0.9671, 0.1503, 0.538], ["O", 0.8705, 0.7418, 0.7463], ["Ta", 0.0718, 0.6293, 0.6085], ["Ta", 0.1528, 0.5727, 0.5168], ["Ta", 0.9032, 0.5858, 0.7284], ["Ta", 0.1082, 0.2388, 0.5188], ["O", 0.6539, 0.3643, 0.7394], ["O", 0.3742, 0.7086, 0.9522], ["Ta", 0.1073, 0.9947, 0.7098], ["O", 0.5598, 0.0237, 0.4797], ["O", 0.2149, 0.2985, 0.907], ["O", 0.4686, 0.218, 0.7032], ["O", 0.8323, 0.5349, 0.9595], ["O", 0.6128, 0.6505, 0.447], ["Ta", 0.1808, 0.2008, 0.6283], ["O", 0.3985, 0.6566, 0.6274], ["O", 0.6123, 0.5955, 0.9896], ["O", 0.98, 0.2747, 0.9439], ["O", 0.0566, 0.0023, 0.9221], ["O", 0.9877, 0.3539, 0.7057], ["Ta", 0.9069, 0.9344, 0.9164], ["Ta", 0.5337, 0.8343, 0.8857], ["Ta", 0.3594, 0.3063, 0.8259], ["O", 0.3673, 0.8744, 0.8858], ["O", 0.8705, 0.0032, 0.6062], ["O", 0.4577, 0.2279, 0.954], ["Ta", 0.9619, 0.8217, 0.7905], ["O", 0.6297, 0.9, 0.8416], ["O", 0.4806, 0.4648, 0.916], ["O", 0.1432, 0.86, 0.6744], ["O", 0.3768, 0.8741, 0.4598], ["O", 0.7271, 0.3691, 0.8315], ["O", 0.011, 0.8868, 0.5643], ["Zr", 0.1215, 0.566, 0.8395], ["O", 0.8375, 0.492, 0.7693], ["O", 0.9926, 0.6772, 0.8197], ["O", 0.0282, 0.6438, 0.5529], ["O", 0.2026, 0.6015, 0.6621], ["O", 0.7404, 0.9851, 0.5315], ["O", 0.27, 0.6333, 0.8721], ["O", 0.011, 0.2521, 0.629], ["O", 0.2077, 0.387, 0.7428], ["O", 0.448, 0.2835, 0.7783], ["Zr", 0.2487, 0.5654, 0.7277], ["O", 0.5963, 0.7725, 0.9368], ["Zr", 0.4218, 0.3735, 0.5187], ["O", 0.0873, 0.1507, 0.4642], ["Ta", 0.0906, 0.2713, 0.7441], ["O", 0.1393, 0.1446, 0.9923], ["O", 0.1797, 0.7828, 0.6061], ["O", 0.135, 0.6532, 0.9841], ["Ta", 0.2957, 0.7732, 0.6501], ["O", 0.2837, 0.0026, 0.7136], ["O", 0.2149, 0.5497, 0.5809], ["O", 0.8052, 0.9818, 0.9606], ["O", 0.2157, 0.7204, 0.4951], ["O", 0.3618, 0.3735, 0.9952], ["Ta", 0.6297, 0.4497, 0.8756], ["Ta", 0.9167, 0.3727, 0.653], ["O", 0.2242, 0.2216, 0.8064], ["Zr", 0.5753, 0.1593, 0.9074], ["O", 0.0773, 0.873, 0.7525], ["Ta", 0.6349, 0.1269, 0.5189], ["O", 0.0575, 0.6028, 0.9013], ["O", 0.0563, 0.9223, 0.8335], ["O", 0.0656, 0.5807, 0.7318], ["O", 0.864, 0.804, 0.8831], ["O", 0.5127, 0.6806, 0.8616], ["Zr", 0.8867, 0.6419, 0.9112], ["O", 0.6087, 0.1372, 0.8473], ["Zr", 0.7425, 0.1179, 0.6282], ["O", 0.8419, 0.5231, 0.6792], ["O", 0.2282, 0.6275, 0.7892]]}, "structure_after_r2scan": {"lattice_angstrom": [[11.229, 0.0, 0.0], [0.0, 11.229, 0.0], [0.0, 0.0, 31.906]], "sites_fractional": [["Ge", 0.0136, 0.0216, 0.4395], ["Ge", 0.283, 0.2724, 0.4364], ["Ge", 0.985, 0.4739, 0.431], ["Ge", 0.2646, 0.7644, 0.4446], ["Ge", 0.4765, 0.9672, 0.4357], ["Ge", 0.7747, 0.2764, 0.435], ["Ge", 0.5202, 0.4985, 0.4424], ["Ge", 0.7197, 0.7233, 0.4259], ["Ge", 0.3723, 0.117, 0.395], ["Ge", 0.3725, 0.6164, 0.4016], ["Ge", 0.8725, 0.1216, 0.3946], ["Ge", 0.8765, 0.6173, 0.3905], ["Si", 0.1343, 0.371, 0.3935], ["Si", 0.1311, 0.8797, 0.3994], ["Si", 0.6307, 0.3811, 0.394], ["Si", 0.6211, 0.8788, 0.3907], ["Si", 0.2469, 0.9968, 0.3519], ["Si", 0.2511, 0.5015, 0.3526], ["Si", 0.749, 0.0005, 0.3508], ["Si", 0.7469, 0.4975, 0.349], ["Ge", 0.003, 0.2485, 0.3517], ["Ge", 0.0054, 0.7572, 0.3534], ["Ge", 0.5029, 0.2498, 0.3532], ["Ge", 0.4939, 0.742, 0.3527], ["Ge", 0.1264, 0.1236, 0.308], ["Ge", 0.3736, 0.3764, 0.308], ["Ge", 0.1264, 0.6236, 0.308], ["Ge", 0.3736, 0.8764, 0.308], ["Ge", 0.6264, 0.1236, 0.308], ["Ge", 0.8736, 0.3764, 0.308], ["Ge", 0.6264, 0.6236, 0.308], ["Ge", 0.8736, 0.8764, 0.308], ["Ge", 0.0014, 0.9986, 0.263], ["Ge", 0.2486, 0.2514, 0.263], ["Ge", 0.0014, 0.4986, 0.263], ["Ge", 0.2486, 0.7514, 0.263], ["Ge", 0.5014, 0.9986, 0.263], ["Ge", 0.7486, 0.2514, 0.263], ["Ge", 0.5014, 0.4986, 0.263], ["Ge", 0.7486, 0.7514, 0.263], ["Ge", 0.3736, 0.1236, 0.219], ["Ge", 0.3736, 0.6236, 0.219], ["Ge", 0.8736, 0.1236, 0.219], ["Ge", 0.8736, 0.6236, 0.219], ["Si", 0.1264, 0.3764, 0.219], ["Si", 0.1264, 0.8764, 0.219], ["Si", 0.6264, 0.3764, 0.219], ["Si", 0.6264, 0.8764, 0.219], ["Si", 0.2486, 0.9986, 0.176], ["Si", 0.2486, 0.4986, 0.176], ["Si", 0.7486, 0.9986, 0.176], ["Si", 0.7486, 0.4986, 0.176], ["Ge", 0.0014, 0.2514, 0.176], ["Ge", 0.0014, 0.7514, 0.176], ["Ge", 0.5014, 0.2514, 0.176], ["Ge", 0.5014, 0.7514, 0.176], ["Ge", 0.1264, 0.1236, 0.132], ["Ge", 0.3736, 0.3764, 0.132], ["Ge", 0.1264, 0.6236, 0.132], ["Ge", 0.3736, 0.8764, 0.132], ["Ge", 0.6264, 0.1236, 0.132], ["Ge", 0.8736, 0.3764, 0.132], ["Ge", 0.6264, 0.6236, 0.132], ["Ge", 0.8736, 0.8764, 0.132], ["Ge", 0.9977, 0.0009, 0.0875], ["Ge", 0.2448, 0.2553, 0.0882], ["Ge", 0.997, 0.5014, 0.0881], ["Ge", 0.2494, 0.7522, 0.0856], ["Ge", 0.5039, 0.9909, 0.0878], ["Ge", 0.7513, 0.2523, 0.087], ["Ge", 0.5036, 0.4984, 0.0855], ["Ge", 0.7427, 0.7594, 0.0868], ["Ge", 0.3733, 0.12, 0.0496], ["Ge", 0.3763, 0.6258, 0.041], ["Ge", 0.8701, 0.1226, 0.0423], ["Ge", 0.8684, 0.6284, 0.047], ["Si", 0.1166, 0.3787, 0.0436], ["Si", 0.1238, 0.8838, 0.0437], ["Si", 0.6386, 0.3795, 0.0414], ["Si", 0.6174, 0.873, 0.0378], ["Si", 0.2275, 0.0332, 0.0067], ["Si", 0.2663, 0.4737, 0.0064], ["Si", 0.7242, 0.0223, 0.0014], ["Si", 0.7375, 0.5294, 0.0003], ["Ge", 0.0141, 0.235, 0.9985], ["Ge", 0.0085, 0.7399, 0.0041], ["Ge", 0.5168, 0.229, 0.009], ["Ge", 0.5136, 0.7227, 0.9872], ["O", 0.2651, 0.4295, 0.8313], ["O", 0.6741, 0.1556, 0.5754], ["O", 0.4908, 0.2071, 0.5265], ["O", 0.3219, 0.1264, 0.6424], ["Ta", 0.2265, 0.9365, 0.9124], ["O", 0.2873, 0.4897, 0.5035], ["O", 0.4051, 0.4995, 0.7592], ["O", 0.2317, 0.0553, 0.873], ["O", 0.736, 0.5584, 0.8822], ["O", 0.924, 0.7743, 0.9567], ["Ta", 0.3614, 0.3504, 0.9335], ["O", 0.0197, 0.3986, 0.8559], ["O", 0.392, 0.4479, 0.6831], ["O", 0.7211, 0.219, 0.4835], ["Ta", 0.3594, 0.8633, 0.7532], ["O", 0.4154, 0.3547, 0.4462], ["Ta", 0.4763, 0.3562, 0.728], ["O", 0.5824, 0.0473, 0.6546], ["Ta", 0.2168, 0.6486, 0.9305], ["O", 0.5434, 0.4674, 0.4962], ["O", 0.634, 0.1264, 0.9836], ["O", 0.743, 0.1441, 0.7862], ["Ta", 0.1469, 0.0438, 0.8194], ["O", 0.4209, 0.2477, 0.8824], ["O", 0.5311, 0.9829, 0.9155], ["Ta", 0.0098, 0.8973, 0.624], ["O", 0.8216, 0.912, 0.7987], ["Ta", 0.0535, 0.2723, 0.8904], ["O", 0.6641, 0.3145, 0.9107], ["O", 0.0504, 0.5718, 0.4664], ["O", 0.2439, 0.4805, 0.9536], ["O", 0.1164, 0.1603, 0.6924], ["Ta", 0.7185, 0.022, 0.8297], ["O", 0.2716, 0.948, 0.7957], ["O", 0.8844, 0.3739, 0.4556], ["O", 0.0769, 0.0905, 0.7642], ["O", 0.9444, 0.947, 0.4817], ["O", 0.959, 0.7329, 0.6346], ["O", 0.8139, 0.0319, 0.8782], ["O", 0.305, 0.7363, 0.7137], ["O", 0.0713, 0.3923, 0.5181], ["Ta", 0.3223, 0.481, 0.624], ["O", 0.7616, 0.2727, 0.6482], ["O", 0.4129, 0.4113, 0.5829], ["O", 0.1418, 0.7928, 0.9153], ["Zr", 0.3909, 0.592, 0.8186], ["O", 0.9535, 0.9802, 0.6779], ["O", 0.1875, 0.2099, 0.5675], ["O", 0.4939, 0.4398, 0.8356], ["O", 0.3862, 0.8931, 0.6494], ["Ta", 0.4276, 0.0456, 0.6786], ["O", 0.291, 0.9787, 0.9646], ["Ta", 0.7686, 0.3129, 0.7798], ["O", 0.9397, 0.2802, 0.7779], ["O", 0.2168, 0.3512, 0.6385], ["O", 0.4837, 0.9501, 0.731], ["O", 0.1169, 0.0272, 0.6174], ["Ta", 0.9008, 0.9885, 0.5381], ["O", 0.4275, 0.7491, 0.7871], ["O", 0.0304, 0.149, 0.8539], ["O", 0.9697, 0.4796, 0.6139], ["O", 0.2648, 0.2522, 0.492], ["O", 0.9645, 0.1429, 0.5364], ["O", 0.8617, 0.7274, 0.7467], ["Ta", 0.0624, 0.6196, 0.6082], ["Ta", 0.1473, 0.57, 0.5156], ["Ta", 0.8941, 0.5727, 0.7282], ["Ta", 0.1037, 0.2347, 0.5172], ["O", 0.6432, 0.3517, 0.738], ["O", 0.3594, 0.7038, 0.9518], ["Ta", 0.0961, 0.9823, 0.7098], ["O", 0.5559, 0.0181, 0.4788], ["O", 0.2115, 0.2958, 0.9058], ["O", 0.4534, 0.2072, 0.7033], ["O", 0.8262, 0.5247, 0.9606], ["O", 0.6084, 0.6447, 0.4491], ["Ta", 0.1675, 0.1906, 0.6269], ["O", 0.3893, 0.6435, 0.6286], ["O", 0.6128, 0.5952, 0.9911], ["O", 0.9777, 0.2656, 0.9441], ["O", 0.0484, 0.9886, 0.9235], ["O", 0.9716, 0.3438, 0.7031], ["Ta", 0.8982, 0.9227, 0.917], ["Ta", 0.5193, 0.8221, 0.8871], ["Ta", 0.3601, 0.2965, 0.8281], ["O", 0.3537, 0.8576, 0.8843], ["O", 0.8604, 0.9943, 0.6045], ["O", 0.4546, 0.2198, 0.9559], ["Ta", 0.9505, 0.8102, 0.7917], ["O", 0.6156, 0.8906, 0.8434], ["O", 0.4746, 0.457, 0.9174], ["O", 0.1345, 0.8541, 0.6725], ["O", 0.3752, 0.869, 0.4596], ["O", 0.7153, 0.3591, 0.8312], ["O", 0.9984, 0.8744, 0.5632], ["Zr", 0.1131, 0.5516, 0.8393], ["O", 0.8271, 0.4778, 0.7686], ["O", 0.9848, 0.6652, 0.82], ["O", 0.0228, 0.6368, 0.5522], ["O", 0.1884, 0.5913, 0.6607], ["O", 0.7377, 0.9809, 0.5285], ["O", 0.2606, 0.6143, 0.8726], ["O", 0.9978, 0.2446, 0.6275], ["O", 0.1936, 0.3701, 0.7433], ["O", 0.4449, 0.2723, 0.7791], ["Zr", 0.2402, 0.5507, 0.7275], ["O", 0.5851, 0.7652, 0.938], ["Zr", 0.4148, 0.3692, 0.5191], ["O", 0.0852, 0.147, 0.4628], ["Ta", 0.0728, 0.2598, 0.7406], ["O", 0.1412, 0.1393, 0.9906], ["O", 0.1725, 0.7712, 0.605], ["O", 0.1231, 0.646, 0.9838], ["Ta", 0.2853, 0.7618, 0.6496], ["O", 0.2719, 0.9921, 0.7139], ["O", 0.2064, 0.5391, 0.5804], ["O", 0.7961, 0.976, 0.9604], ["O", 0.2114, 0.7173, 0.494], ["O", 0.365, 0.366, 0.997], ["Ta", 0.623, 0.4396, 0.8765], ["Ta", 0.9006, 0.3652, 0.6502], ["O", 0.234, 0.1998, 0.8111], ["Zr", 0.5719, 0.147, 0.9105], ["O", 0.0609, 0.8625, 0.7515], ["Ta", 0.6292, 0.122, 0.5174], ["O", 0.048, 0.5853, 0.9016], ["O", 0.0461, 0.9126, 0.832], ["O", 0.057, 0.5656, 0.731], ["O", 0.8583, 0.7923, 0.8833], ["O", 0.5036, 0.6691, 0.8619], ["Zr", 0.8801, 0.6308, 0.9122], ["O", 0.6001, 0.1278, 0.8498], ["Zr", 0.7315, 0.1062, 0.6281], ["O", 0.8314, 0.515, 0.6783], ["O", 0.2194, 0.6153, 0.789]]}, "definitions": "The barrier for holes is the channel's valence edge less the insulator's, and that for electrons is the insulator's conduction edge less the channel's. By our own rule, the glass's valence edge passes over one filled level for every 20 anions, which in oxides usually puts it 0.2 to 0.7 eV under the highest, and with nitrogen can put it further. Its conduction edge passes over up to as many empty levels that are spread over fewer than ten atoms.", "run_times": ["r²SCAN and HSE06 on the channel's crystal in our DFT code (8 atoms): 227 s on 16 vCPUs (AMD EPYC).", "melt, quench and vibrations of the glass with PET-MAD, 6 runs (102 atoms): 1,715 to 2,335 s each on 4 vCPUs (AMD EPYC).", "r²SCAN relaxation of the glass in our DFT code, 6 runs (102 atoms): 155 to 706 s each on 16 vCPUs (AMD EPYC, Intel Xeon).", "levels of the glass in our DFT code, once with HSE06 and twice with dielectric-dependent PBE0, 6 runs (102 atoms): 249 to 494 s each on 16 vCPUs (AMD EPYC, Intel Xeon).", "melt and quench of the insulator on the channel with PET-MAD, 10 runs (223 atoms): 534 to 1,314 s each on 16 vCPUs (AMD EPYC, Intel Xeon).", "r²SCAN relaxation of the stack in our DFT code, 10 runs (223 atoms): 188 to 430 s each on 16 vCPUs (AMD EPYC, Intel Xeon)."]}